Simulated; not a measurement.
{"formula": "Ba2Ag4ZnIn3", "space_group": "P-4m2", "property": "plasma frequency and Fermi velocity", "method": {"name": "r²SCAN", "program": "The DFT code and BoltzTraP2 26.3.1", "known_error": "In our tests on 28 metals, its plasma frequencies missed the measured ones by 13% in the median and were mostly too high, most of all in the magnets Fe and FeSn, at 1.7 and 2.6 times the measured."}, "notes": ["BoltzTraP2 interpolated the bands from 525 irreducible k-points. The sums over the Fermi surface are at 300 K, without spin–orbit coupling. The plasma frequency is Drude's, unscreened. All electrons are taken to have one mean free path λ, which isn't calculated. Correlations that make electrons heavier are left out."], "structure": {"cell": {"a": 4.927, "c": 10.821}, "sites": [["Ba", "2g", 0, 0.5, 0.2519], ["Ag", "1a", 0, 0, 0], ["Ag", "1b", 0.5, 0.5, 0], ["Ag", "2g", 0, 0.5, 0.6183], ["Zn", "1c", 0.5, 0.5, 0.5], ["In", "1d", 0, 0, 0.5], ["In", "2g", 0, 0.5, 0.8765]], "relaxed_in": "r²SCAN", "starting_structure": "a calculated one from the Alexandria database"}, "values": {"plasma_frequency_eV": 4.16, "rms_fermi_velocity_1e5_m_per_s": 4.98, "resistivity_times_mean_free_path_1e-16_ohm_m2": 15.7, "lowest_plasma_frequency_eV": 3.75, "highest_plasma_frequency_eV": 4.36, "resistivity_times_mean_free_path_along_best_axis_1e-16_ohm_m2": 13.7, "resistivity_times_mean_free_path_along_worst_axis_1e-16_ohm_m2": 22.3}, "ground_state": {"method": "r²SCAN", "program": "dft", "energy_above_hull_meV_per_atom": 64, "magnetic_order": "none"}, "notes_on_the_results": {"notes": ["The plasma frequency is 4.36 eV in the ab plane and 3.75 along c, with a root mean square of 4.16. On their own k-mesh, these sums have 0.70 states per eV and atom at the Fermi level.", "The resistivity times λ is 13.7 × 10⁻¹⁶ Ω m² in the ab plane and 22.3 along c, with a harmonic mean of 15.7."]}, "run_times": {"this_property": ["r²SCAN single point with band energies (10 atoms, 192 k-points, bands at 40 k-points): 18 s on 4 vCPUs (AMD EPYC).", "r²SCAN single point with band energies, 6 runs (10 atoms, 192 k-points): from 16 s (bands at 90 k-points) to 93 s (bands at 320 k-points) on 16 vCPUs (Intel Xeon), summing to 5.0 min.", "BoltzTraP2, band interpolation and Boltzmann transport, 4 runs (10 atoms, 8 bands): from 5 s (40 irreducible k-points) to 9 s (525 irreducible k-points) on 4 vCPUs (Intel Xeon), summing to 28 s.", "Together these used 83 vCPU-minutes."]}}